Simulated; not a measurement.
{"formula": "Ca3In2Si3O12", "space_group": "Ia-3d", "property": "point defect", "of": {"defect": "In on Ca's site"}, "method": {"name": "HSE06 supercell at one k-point, with the atoms held where r²SCAN left them after a search in PBEsol, and corrected for its size", "program": "VASP 6.6.1, with our DFT code for the band gap and the permittivities, and pydefect 0.10.1 for the correction"}, "notes": ["Charges from +1 to −1 were calculated, in a supercell of 80 atoms whose images lie 10.7 Å apart. There, at one mean-value k-point, away from Γ, VASP relaxed eleven defect structures with PBEsol, and then, with r²SCAN, the best at each charge that the defect held. A relaxation stops, often at its first step in the second functional, once it is predicted to gain under 4 meV more in the first or 8 meV in the second, and that gain is counted. One that runs out of steps may have up to 50 meV left. The size correction (after Kumagai and Oba) uses a static permittivity of 9.6.", "Only the nearest neighbours are listed, so longer bonds may be left out.", "The remaining notes are on the crystal's structure and ground state.", "The gap in r²SCAN is typically 20 to 30% too narrow, by our tests."], "caution": "Some of these results are doubtful; see the notes after them.", "structure": {"cell": {"a": 12.331}, "sites": [["Ca", "24c", 0.125, 0, 0.25], ["In", "16a", 0, 0, 0], ["Si", "24d", 0.375, 0, 0.25], ["O", "96h", 0.0404, 0.0528, 0.6611]], "relaxed_in": "r²SCAN", "starting_structure": "a calculated one from the Materials Project"}, "values": {"host_band_gap_eV": 5.66, "stable_charges": [1, -1], "further_charges_may_be_stable": true, "transition_levels": [{"charges": "+1/-1", "above_valence_band_eV": 4.34, "below_conduction_band_eV": 1.33}]}, "ground_state": {"method": "r²SCAN", "program": "our DFT code", "energy_above_hull_meV_per_atom": 0, "magnetic_order": "none"}, "notes_on_the_results": {"notes": ["VASP then ran HSE06 on three of the defect's structures and on the perfect cell, with the atoms held. Those are the states that were stable in r²SCAN or might become so, and the hybrid hasn't tested any other charge. The valence-band top is the perfect cell's highest level, moved by r²SCAN's step from its k-point to the true top, and the gap of 5.7 eV is HSE06's by our DFT code.", "As the Fermi level rises through the gap, the defect's charge goes from +1 to −1. (+1/−1) lies 4.34 eV above the valence-band top and 1.33 eV below the conduction-band bottom. It takes more than one electron at once, but there the charge 0 lies 0.03 eV higher, so near that a negative U isn't shown.", "Counting from the valence-band top, the study from r²SCAN's energies, in the same gap, has (+1/0) at 4.38 eV; (0/−1) at 4.39 eV.", "At a charge of +1, it has 8 O at 2.29 to 2.46 Å, where Ca had 8 O at 2.41 to 2.52 Å. At a charge of −1, it has 8 O at 2.60 to 2.66 Å, where Ca had 8 O at 2.41 to 2.52 Å.", "HSE06 often makes so wide a gap too narrow, by a few tenths of an eV or, in the widest, by over 2 eV, so levels may lie further from one edge or both than is given, and one just inside the true gap may be missed."], "on_the_method": {"known_error": "This sort of defect wasn't checked systematically, but donors' levels deeper than 0.1 eV were 0.3 eV from measured ones on average, and anion vacancies' 0.5 eV."}}, "run_times": {"this_property": ["Our DFT code, r²SCAN single point (80 atoms, 3×3×3 k-mesh): 11 s on 16 vCPUs (AMD EPYC).", "Our DFT code, HSE06 single point (80 atoms, 2×2×2 k-mesh): 2.9 min on 32 vCPUs (AMD EPYC).", "Our DFT code, r²SCAN single point with band energies (80 atoms, 3×3×3 k-mesh, bands at 4 k-points): 12 s on 16 vCPUs (AMD EPYC).", "Our DFT code, r²SCAN DFPT Γ-point phonons, permittivity and Born charges with their ground state (80 atoms, 3×3×3 k-mesh, further k-points of its own for the field's response): 5.4 min on 16 vCPUs (AMD EPYC).", "pydefect, finite-size charge corrections, 12 runs: 2 to 3 s each on 4 vCPUs (AMD EPYC), summing to 27 s.", "Its runs, timed or not, include those on the perfect crystal, and the semilocal search for the defect's structures."]}}